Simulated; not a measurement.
{"formula": "BaV6O11", "space_group": "Cmcm", "property": "relaxed structure and formation energy", "method": {"name": "r²SCAN+U (U = 1 eV on V)", "program": "dft", "known_error": "On oxides and halides with a U in our tests, it missed measured formation enthalpies by 0.03 eV per atom and volumes by 1% on average. Its competing phases and elements may have used one too. Put on one zero, their energies agreed within 0.13 meV per atom in nine of ten, but about one magnetic run in fifty ended in another state."}, "notes": ["A learned potential took the relaxation's first steps, and DFT finished it. No distortion of lower symmetry was looked for, except any that an order of spins or orbitals brings, so the crystal may be unstable against one.", "The hull is built from a list of measured and predicted phases of these elements, in the same method. Most of those were relaxed by a learned potential and then loosely by DFT, which in a few left the potential's cell as it was.", "The energies of the metals with a U, and of O₂, F₂ and Cl₂, each have a shift that is fitted to measured formation enthalpies.", "A label such as V1 counts that element's sites, in the structure's order.", "The formation energy is relative to bcc Ba, V's fitted energy and O₂'s fitted energy.", "In our tests on oxides, the gap in r²SCAN with a U missed measured ones by 0.5 eV on average, and was about as often too wide as too narrow.", "r²SCAN+U can choose the wrong magnetic order, or give one to a crystal that really has none.", "With a U, an order of the d orbitals can distort a crystal far more than it really does."], "caution": "Some of these results are doubtful; see the notes after them.", "structure": {"cell": {"a": 5.801, "b": 10.159, "c": 13.315}, "sites": [["Ba", "4c", 0, 0.1692, 0.25], ["V", "4a", 0, 0, 0], ["V", "4c", 0, 0.834, 0.25], ["V", "8d", 0.25, 0.25, 0], ["V", "8f", 0, 0.4965, 0.6469], ["O", "4c", 0, 0.6529, 0.25], ["O", "8f", 0, 0.1716, 0.5847], ["O", "8f", 0, 0.3262, 0.0765], ["O", "8g", 0.2212, 0.4279, 0.25], ["O", "16h", 0.2429, 0.0885, 0.0783]], "relaxed_in": "r²SCAN+U (U = 1 eV on V)", "before_relaxation": {"source": "a calculated one from the Materials Project", "space_group": "P6_3/mmc", "cell": {"a": 5.818, "c": 13.258}, "sites": [["Ba", "2c", "1/3", "2/3", 0.25], ["V", "2d", "1/3", "2/3", 0.75], ["V", "4e", 0, 0, 0.1467], ["V", "6g", 0.5, 0, 0], ["O", "4f", "1/3", "2/3", 0.5859], ["O", "6h", 0.8505, 0.701, 0.25], ["O", "12k", 0.1703, 0.3406, 0.0788]]}}, "values": {"formation_energy_eV_per_atom": -2.644, "energy_above_hull_meV_per_atom": 10, "band_gap_eV": 0.37, "gap_is_direct": false, "least_direct_gap_eV": 0.4, "density_g_per_cm3": 5.24, "volume_Å3_per_atom": 10.9, "magnetic_order": "ferromagnetic", "kind_of_order_is_decided_in_this_method": true, "net_moment_μB_per_formula_unit": 10.0, "dimensions_of_bonding": 3, "is_polar": false, "nearest_neighbours_Å": {"V–O": 1.84, "Ba–O": 2.81}, "neighbours": {"Ba": "12 O at 2.81 to 2.94 Å [BaO₁₂ anticuboctahedron]", "V1 and V4": "6 O at 1.95 to 2.08 Å [VO₆ octahedron, angles 78 to 100°]", "V2": "5 O (1 at 1.84, 2 at 1.88 and 2 at 2.20 Å) [VO₅ trigonal bipyramid]", "V3": "6 O (2 at 1.93, 2 at 1.94 and 2 at 2.00 Å) [VO₆ octahedron, angles 85 to 95°]", "O1 and O4": "3 V at 1.84 to 2.05 Å and 2 Ba at 2.91 to 2.94 Å", "O2": "4 V (2 at 2.00, 1 at 2.08 and 1 at 2.20 Å)", "O3 and O5": "3 V at 1.93 to 2.03 Å and 1 Ba at 2.81 Å"}, "shortest_distances_of_other_pairs_Å": {"V–V": 2.75, "Ba–V": 3.35}, "lowest_mixture_of_other_formulas": [{"formula": "BaV10O17", "space_group": "C2/c", "share_of_atoms": 0.707, "formation_energy_eV_per_atom": -2.607, "structure_is_from": "the Materials Project"}, {"formula": "V3O5", "space_group": "P-1", "share_of_atoms": 0.162, "formation_energy_eV_per_atom": -2.519, "structure_is_from": "the Materials Project"}, {"formula": "Ba3V2O8", "space_group": "R-3m", "share_of_atoms": 0.131, "formation_energy_eV_per_atom": -3.077, "structure_is_from": "the Materials Project"}], "energy_above_that_mixture_meV_per_atom": 10}, "notes_on_the_results": {"notes": ["The crystal's relaxation began in space group P6_3/mmc with 36 atoms in the primitive cell, and didn't keep that symmetry.", "Through its 12 O, Ba shares faces with 6 V, edges with 9 V, and corners with 6 Ba. Through their 6 O, V1 and V3 each share edges with 2 Ba and 4 V, and corners with 6 V (V–O–V 121 to 127°). Through its 5 O, V2 shares edges with 3 Ba, and corners with 12 V (V–O–V 121 to 138°). Through its 6 O, V4 shares faces with 3 Ba and 1 V, and corners with 9 V (V–O–V 126 to 138°).", "No other structure of this formula was found to lie lower.", "Occupations of the d shells' natural orbitals, out of 1 for each spin, with U = 1 eV on V: V2, majority 0.97, 0.94, 0.30, 0.27, 0.21 and minority 0.19 × 2, 0.16, 0.07, 0.06; V4, majority 0.93, 0.90, 0.31, 0.25, 0.18 and minority 0.22, 0.21, 0.10, 0.08, 0.07; V1, majority 0.92, 0.91, 0.31, 0.25, 0.18 and minority 0.24, 0.21, 0.12, 0.08, 0.07; V3, majority 0.97, 0.40, 0.36, 0.29, 0.26 and minority 0.28, 0.27, 0.14, 0.13, 0.10.", "The electrons with a U may settle in several states, and this is the lowest that a search found in this cell. The orbitals with a U have less symmetry than the starting structure, and the atoms were free to follow.", "The band gap is indirect, from the zone-boundary point k = (0, 1, 0) to Γ. Both edges of the gap belong to the majority spin. The least direct gap within one spin lies at a point near k = (0.21, 1, 0). Here k is in the reciprocal axes of the conventional cell."]}, "run_times": {"relaxation_and_ground_state": ["The learned potential PET-OMat, first guess at the structure, which DFT may not use (36 atoms): 14 s on 4 vCPUs (Intel Xeon).", "r²SCAN+U single point, 5 runs (36 atoms, spin-polarised): from 34 s (16 k-points, light settings) to 7.3 min (32 k-points) on 4 vCPUs (Intel Xeon), summing to 11 min.", "r²SCAN+U single point, 26 runs: from 10 s (36 atoms, 75 k-points, light settings) to 72 s (72 atoms, 36 k-points, spin-polarised, light settings) on 16 vCPUs, summing to 15 min.", "r²SCAN+U search for the lowest filling of the orbitals, 2 runs (36 atoms, spin-polarised, light settings): 6.3 min (12 k-points) and 11 min (18 k-points) on 16 vCPUs (AMD EPYC).", "r²SCAN+U search for the lowest filling of the orbitals (36 atoms, 12 k-points, spin-polarised, light settings): 81 s on 4 vCPUs (Intel Xeon).", "r²SCAN+U single point (36 atoms, 32 k-points, spin-polarised): 7.4 min on 4 vCPUs (Intel Xeon).", "r²SCAN+U relaxation, 6 runs (36 atoms, spin-polarised): from 36 s (147 k-points, 2 steps) to 2.1 min (75 k-points, 10 steps) on 16 vCPUs, summing to 7.5 min.", "r²SCAN+U single point with band energies, 3 runs (36 atoms, 147 k-points, spin-polarised): from 47 s (bands at 16 k-points) to 1.7 min (bands at 77 k-points) on 16 vCPUs (Intel Xeon), summing to 3.5 min.", "Together these used 13 vCPU-hours."]}}